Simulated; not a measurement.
{"material": "amorphous SiO₂/largely crystalline HfO₂ with an oxide layer of 75% Lu and 25% Sn", "family": "dipole layers between amorphous silica and largely crystalline hafnia", "design": {"dopant": "Sn", "codopant": "Lu", "share": 75}, "added_cations_1e14_per_cm2": {"Lu": 5.44, "Sn": 1.81}, "method": "Learned potentials made this structure. NEP89 quenched the two films, and PET-MAD relaxed them, and then, with every mass set to 25 u, melted the middle of the stack at 5000 K, held it at 3200 K for 4.5 ps, cooled it to 1400 K in 9 ps and then to 100 K, and relaxed it. r²SCAN at 500 eV (PAW, Γ point, dipole correction) then relaxed it for up to 12 steps, towards 0.12 eV/Å. Atoms tagged 0 stayed where the potentials put them, and those tagged 2 moved as one body. The undoped stacks' and crystalline oxides' values were calculated beforehand in the DFT code, with the same PAW files. A threshold shift is the vacuum step of a blank, which is the same stack with a layer of HfO₂, less this stack's.", "check_against_measurements": "This method missed its check: for six elements, differences between mean shifts were 0.32 V off, where 0.25 was allowed and predicting no change gives 0.44. That supports a large change's direction, and not its size. The other quantities are unchecked. No measured shift was compared for Lu. No measured shift was compared for Sn.", "limits": "There is no silicon channel, gate metal or fixed charge, and the layer was put at the interface by hand. The potentials have no explicit long-range electrostatics. PET-MAD's energies favour large dipoles more than r²SCAN's do, so it probably exaggerates differences between layers. The slab's free faces can set its gap. The melt's height is fixed by an assumed volume for each oxide, which the added thickness mostly repeats.", "note": "This is one small glass. Its step scatters from glass to glass by 0.6 to 1.2 V, depending on the layer, so only the mean of many is a prediction. A state's shares are as the DFT code divides it among the atoms, and another division would give other shares.", "zero_of_the_shifts": "The blank only adds HfO₂ to HfO₂, which should shift nothing, yet its vacuum step lies 0.26 ± 0.05 V from that of the stack with no layer, for an unknown cause. So the zero of these shifts is unsure by about that much, and those from the blank were mostly more negative than the measured ones.", "threshold_shift_of_all_cells_V": {"mean": -0.332, "standard_error": 0.072, "cells": 120, "mean_from_the_stack_with_no_layer": -0.061}, "r2SCAN": {"vacuum_step_hafnia_less_silica_eV": -1.571, "slab_gap_eV": 3.774, "highest_filled_state_shares": {"O": 0.89, "Si": 0.02, "Hf": 0.03, "Sn": 0.0, "Lu": 0.06}, "lowest_empty_state_shares": {"O": 0.55, "Si": 0.01, "Hf": 0.19, "Sn": 0.22, "Lu": 0.02}, "threshold_shift_V": 0.232, "largest_force_left_eV_per_angstrom": 0.49, "dopants": {"Lu": {"effective_coordination_number": 5.07, "oxygen_bond_angstrom": 2.204, "share_of_its_oxygens_on_Si": 0.56, "share_of_its_oxygens_on_Hf": 0.63}, "Sn": {"effective_coordination_number": 4.88, "oxygen_bond_angstrom": 2.013, "share_of_its_oxygens_on_Si": 0.0, "share_of_its_oxygens_on_Hf": 1.0}}, "Si_O_Si_bridges": 40, "oxygens_on_one_Si": 15, "O_O_bonds": 0}, "structure_from_the_learned_potentials": {"cell_angstrom": [10.5, 10.5, 29.0], "elements": "O Si O O O O Si O O O Si O O O Si O O Si O Si O Si O O O Si O Si Si O Si Si O O O O Si O O O O O Si O O O O O Si Si Si Si O O O O O O O O Si O O Si Si Si O O Si O Si O Hf O O O Hf Hf Hf O O O Hf Hf O O O Hf Hf O O Hf O O O O Hf O O Hf Hf Hf O O O O O O Hf O Hf O O O O O Hf O Hf Hf O Hf O Hf O O O O O O Hf O Hf O O O O O Hf Hf O O O O O O O O O O O Sn O Lu Lu Sn Lu Lu Lu O O Lu O O O", "tags": "101011110110010110111010100010111101110000100001001010100100000101101100222222211122122112121111122112221122211121212121212121212211221212111211111111111111111111111", "positions_angstrom": [[4.761, 0.138, 12.834], [9.276, 6.598, 8.719], [1.229, 9.811, 9.945], [2.996, 5.014, 5.002], [1.87, 1.037, 13.183], [9.718, 8.574, 11.752], [5.745, 9.02, 12.688], [9.682, 0.429, 12.844], [1.563, 6.036, 6.733], [8.724, 6.379, 10.169], [0.353, 1.55, 12.597], [9.256, 2.443, 7.286], [2.486, 1.594, 8.726], [8.232, 2.835, 10.44], [8.118, 1.306, 7.175], [6.094, 7.674, 16.419], [4.186, 2.748, 12.368], [5.619, 5.34, 8.273], [3.203, 0.606, 11.005], [2.512, 0.192, 9.604], [7.18, 0.424, 16.624], [3.418, 9.474, 7.256], [4.204, 5.385, 12.06], [8.483, 7.932, 8.2], [2.506, 9.051, 12.758], [4.455, 5.193, 5.704], [5.246, 6.572, 5.342], [1.819, 4.564, 6.069], [2.992, 0.054, 12.48], [4.248, 5.209, 7.362], [2.972, 0.003, 16.559], [0.892, 3.478, 10.244], [10.44, 4.505, 11.135], [2.454, 3.877, 10.588], [0.328, 7.123, 8.665], [5.354, 8.487, 14.132], [8.8, 9.829, 11.927], [0.583, 2.046, 11.05], [0.644, 3.569, 8.573], [4.739, 2.2, 7.419], [10.146, 8.079, 6.291], [4.772, 8.794, 6.68], [4.763, 8.204, 15.612], [6.522, 4.073, 7.754], [7.016, 1.912, 6.141], [3.622, 9.763, 8.858], [6.17, 6.789, 7.8], [8.398, 0.148, 10.598], [5.922, 2.996, 6.663], [5.887, 7.631, 6.427], [7.537, 1.44, 10.168], [8.675, 8.676, 6.775], [8.49, 4.797, 13.203], [8.685, 10.321, 6.824], [10.5, 2.684, 13.696], [0.257, 4.085, 5.966], [2.465, 3.141, 6.59], [4.296, 9.546, 16.356], [2.119, 8.528, 7.109], [7.323, 1.287, 8.59], [10.026, 3.853, 7.419], [3.101, 0.407, 6.523], [5.366, 3.873, 5.403], [4.433, 6.574, 10.933], [0.922, 7.451, 7.172], [5.481, 1.775, 12.424], [3.043, 7.101, 10.41], [9.201, 5.213, 7.82], [3.248, 4.061, 12.017], [5.413, 5.617, 9.885], [3.167, 1.871, 7.271], [7.318, 8.254, 5.937], [9.825, 2.378, 22.469], [8.47, 9.382, 23.929], [3.219, 5.878, 23.939], [8.469, 5.878, 23.931], [9.838, 5.877, 22.462], [7.168, 4.125, 23.568], [9.837, 9.379, 22.46], [10.43, 4.877, 15.252], [4.36, 6.312, 17.87], [6.28, 7.547, 19.39], [1.923, 7.628, 23.569], [7.174, 7.628, 23.56], [1.681, 9.659, 15.904], [8.411, 0.642, 21.979], [6.02, 2.38, 23.997], [2.506, 6.03, 17.144], [8.763, 0.626, 19.817], [3.161, 4.12, 21.988], [9.812, 4.329, 18.225], [1.915, 0.63, 23.576], [2.108, 4.118, 13.16], [4.306, 5.713, 20.39], [9.653, 9.291, 20.32], [2.287, 2.297, 19.539], [7.59, 9.048, 17.076], [0.767, 2.378, 23.998], [5.69, 4.126, 22.184], [4.187, 7.54, 19.595], [3.708, 3.948, 19.579], [4.585, 5.878, 22.466], [0.442, 4.126, 22.186], [6.03, 5.883, 23.989], [3.252, 1.387, 15.839], [9.837, 2.501, 20.258], [3.174, 7.63, 21.985], [5.689, 0.632, 22.184], [4.573, 2.38, 22.476], [7.529, 2.205, 19.194], [3.615, 0.699, 19.71], [4.896, 0.817, 18.257], [6.031, 9.377, 23.99], [5.652, 4.611, 15.358], [5.7, 7.63, 22.172], [2.399, 10.484, 18.122], [7.168, 0.631, 23.568], [7.628, 9.692, 18.939], [4.585, 9.38, 22.468], [7.302, 3.934, 14.676], [3.211, 2.381, 23.957], [8.177, 7.691, 19.879], [8.412, 4.119, 21.98], [0.139, 4.885, 13.308], [0.778, 5.882, 23.993], [8.97, 7.484, 17.971], [3.219, 9.381, 23.94], [4.633, 2.363, 20.402], [0.441, 0.632, 22.185], [3.16, 0.642, 21.99], [6.037, 5.48, 17.132], [9.362, 9.501, 16.306], [1.916, 4.125, 23.575], [8.462, 2.38, 23.948], [9.241, 5.954, 20.355], [0.452, 7.629, 22.176], [0.589, 2.355, 16.576], [8.425, 7.63, 21.975], [8.472, 4.152, 19.807], [0.662, 2.775, 18.507], [2.37, 7.729, 18.642], [0.777, 9.376, 23.992], [2.032, 4.574, 18.55], [7.209, 5.063, 18.678], [7.274, 9.52, 12.616], [10.031, 0.835, 18.267], [7.853, 5.602, 16.011], [3.434, 7.273, 15.463], [5.32, 7.882, 11.598], [6.107, 1.418, 10.989], [6.53, 2.397, 13.468], [9.621, 5.812, 16.83], [5.077, 3.693, 17.97], [1.105, 7.955, 10.937], [9.307, 1.157, 16.187], [6.275, 2.027, 17.632], [8.222, 4.703, 11.143], [1.666, 7.986, 14.491], [0.688, 8.983, 17.793], [7.734, 2.802, 16.269], [0.839, 6.718, 13.022], [2.017, 2.892, 15.077], [0.755, 7.075, 16.537], [4.318, 9.409, 20.343], [2.71, 4.614, 15.916]]}, "structure_after_r2SCAN": {"cell_angstrom": [10.5, 10.5, 29.0], "elements": "O Si O O O O Si O O O Si O O O Si O O Si O Si O Si O O O Si O Si Si O Si Si O O O O Si O O O O O Si O O O O O Si Si Si Si O O O O O O O O Si O O Si Si Si O O Si O Si O Hf O O O Hf Hf Hf O O O Hf Hf O O O Hf Hf O O Hf O O O O Hf O O Hf Hf Hf O O O O O O Hf O Hf O O O O O Hf O Hf Hf O Hf O Hf O O O O O O Hf O Hf O O O O O Hf Hf O O O O O O O O O O O Sn O Lu Lu Sn Lu Lu Lu O O Lu O O O", "tags": "101011110110010110111010100010111101110000100001001010100100000101101100222222211122122112121111122112221122211121212121212121212211221212111211111111111111111111111", "positions_angstrom": [[4.942, 0.044, 12.777], [9.276, 6.598, 8.719], [1.316, 9.826, 10.078], [2.996, 5.014, 5.002], [2.022, 0.882, 13.086], [9.784, 8.38, 11.586], [5.925, 8.954, 12.534], [9.888, 0.247, 12.666], [1.563, 6.036, 6.733], [8.676, 6.289, 10.134], [0.517, 1.409, 12.46], [9.256, 2.443, 7.286], [2.486, 1.594, 8.726], [8.422, 2.72, 10.462], [8.118, 1.306, 7.175], [6.7, 7.414, 16.082], [4.429, 2.707, 12.26], [5.619, 5.34, 8.273], [3.391, 0.574, 10.976], [2.565, 0.21, 9.634], [7.9, 0.013, 16.878], [3.418, 9.474, 7.256], [4.293, 5.37, 12.029], [8.483, 7.932, 8.2], [2.743, 8.911, 12.69], [4.455, 5.193, 5.704], [5.246, 6.572, 5.342], [1.819, 4.564, 6.069], [3.195, -0.076, 12.418], [4.248, 5.209, 7.362], [3.44, -0.355, 16.381], [1.051, 3.421, 10.178], [10.628, 4.45, 11.087], [2.632, 3.819, 10.471], [0.328, 7.123, 8.665], [5.624, 8.33, 13.948], [8.958, 9.695, 11.748], [0.772, 1.974, 10.945], [0.644, 3.569, 8.573], [4.739, 2.2, 7.419], [10.146, 8.079, 6.291], [4.772, 8.794, 6.68], [5.278, 7.879, 15.449], [6.522, 4.073, 7.754], [7.016, 1.912, 6.141], [3.622, 9.763, 8.858], [6.17, 6.789, 7.8], [8.602, 0.041, 10.422], [5.922, 2.996, 6.663], [5.887, 7.631, 6.427], [7.701, 1.349, 10.138], [8.675, 8.676, 6.775], [8.793, 4.683, 13.243], [8.685, 10.321, 6.824], [10.657, 2.514, 13.564], [0.257, 4.085, 5.966], [2.465, 3.141, 6.59], [4.75, 9.146, 16.297], [2.119, 8.528, 7.109], [7.323, 1.287, 8.59], [10.026, 3.853, 7.419], [3.101, 0.407, 6.523], [5.366, 3.873, 5.403], [4.52, 6.54, 10.877], [0.922, 7.451, 7.172], [5.682, 1.687, 12.406], [3.126, 7.021, 10.324], [9.201, 5.213, 7.82], [3.446, 3.98, 11.894], [5.446, 5.553, 9.867], [3.167, 1.871, 7.271], [7.318, 8.254, 5.937], [10.891, 1.914, 22.209], [9.536, 8.918, 23.67], [4.285, 5.414, 23.68], [9.536, 5.413, 23.671], [10.904, 5.413, 22.203], [8.234, 3.661, 23.309], [10.904, 8.915, 22.201], [11.078, 4.521, 15.164], [4.947, 6.052, 17.679], [7.11, 7.138, 18.566], [2.989, 7.163, 23.31], [8.241, 7.164, 23.301], [2.123, 9.276, 15.862], [9.477, 0.178, 21.719], [7.086, 1.916, 23.738], [3.219, 5.521, 16.881], [9.583, 0.104, 19.613], [4.228, 3.656, 21.728], [10.655, 3.855, 18.044], [2.981, 0.166, 23.317], [2.306, 3.94, 13.024], [5.27, 5.333, 20.145], [10.723, 8.841, 20.032], [3.113, 1.882, 19.498], [8.108, 8.57, 17.122], [1.834, 1.914, 23.739], [6.756, 3.661, 21.925], [4.728, 7.16, 19.432], [4.506, 3.524, 19.52], [5.652, 5.414, 22.207], [1.508, 3.661, 21.926], [7.096, 5.419, 23.729], [3.638, 0.953, 15.499], [10.803, 2.014, 20.03], [4.24, 7.166, 21.725], [6.755, 0.168, 21.925], [5.639, 1.915, 22.216], [8.394, 1.84, 19.103], [4.415, 0.286, 19.469], [5.46, 0.672, 17.884], [7.097, 8.912, 23.731], [6.267, 4.534, 15.528], [6.766, 7.166, 21.913], [3.021, 10.191, 17.998], [8.234, 0.167, 23.308], [8.407, 9.11, 19.107], [5.651, 8.916, 22.209], [7.717, 3.679, 14.705], [4.277, 1.917, 23.698], [8.956, 7.016, 19.67], [9.478, 3.655, 21.721], [0.408, 4.732, 13.234], [1.844, 5.417, 23.734], [9.856, 7.089, 17.904], [4.285, 8.917, 23.681], [5.55, 1.896, 20.167], [1.508, 0.168, 21.926], [4.226, 0.178, 21.73], [6.831, 5.356, 17.355], [9.786, 8.962, 16.121], [2.983, 3.661, 23.316], [9.528, 1.916, 23.688], [10.358, 5.472, 20.16], [1.518, 7.165, 21.916], [1.15, 1.903, 16.414], [9.491, 7.166, 21.716], [9.429, 3.688, 19.657], [1.53, 2.294, 18.32], [2.937, 7.35, 18.704], [1.844, 8.911, 23.732], [2.867, 4.086, 18.393], [8.148, 4.954, 18.943], [7.439, 9.463, 12.43], [10.769, 0.26, 18.048], [8.551, 5.219, 16.168], [3.995, 6.876, 15.309], [5.414, 7.864, 11.434], [6.31, 1.289, 10.993], [6.724, 2.29, 13.46], [10.385, 5.416, 16.769], [6.022, 3.501, 18.058], [1.264, 7.896, 10.966], [9.89, 0.598, 16.051], [7.04, 1.752, 17.617], [8.428, 4.596, 11.173], [2.17, 7.648, 14.46], [1.271, 8.545, 17.886], [8.288, 2.363, 16.103], [1.048, 6.599, 12.979], [2.363, 2.551, 14.831], [1.498, 6.633, 16.467], [5.275, 8.986, 20.045], [3.399, 4.082, 15.71]]}, "run_times": ["melt and quench of 2 cells with the learned potential PET-MAD, 64 runs (165 atoms): 3,863 to 7,156 s each on 4 vCPUs (AMD EPYC).", "r²SCAN relaxation, 128 runs (165 atoms): 141 to 1,082 s each on 16 vCPUs (AMD EPYC, Intel Xeon).", "HSE06 single point, 4 runs (165 atoms): 471 to 678 s each on 16 vCPUs (AMD EPYC)."]}